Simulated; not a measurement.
{"formula": "Zr3TeBr7", "space_group": "P3m1", "property": "refractive index and optical absorption", "method": {"name": "r²SCAN+rVV10 by independent particles, moved to HSE06's gap, without excitons, local fields, phonons or spin–orbit coupling", "program": "dft", "known_error": "We have no test on magnets, and in our tests on 54 other crystals with direct gaps over 1.2 eV, it missed the refractive index measured below the gap by 3% on average."}, "notes": ["In a magnet one shift for all transitions is crude, and those within an ion's own shell, which colour many such crystals, are missing. Its magnetic order, with its orbitals, has less symmetry than the given structure, and so adds to any difference between polarisations. Domains, or warmth, would average that part out. Local fields would lower the index and the absorption most for light polarised perpendicular to its layers. In our tests on four layered semiconductors, that index less the one within the layers was 0.2 to 0.6 too high, so a large birefringence may be half the real one, and a small one many times too small or of the wrong sign. If p, d or f levels of Te form a band edge, spin–orbit coupling mixes them, which can brighten a weak or forbidden transition, though not one that parity forbids, and can shrink the spread between polarisations.", "The onsets share the error of HSE06's gap. We have no test on such magnets, and in our tests on 44 magnetic insulators of 3d metals HSE06 missed the measured gap by 0.7 eV on average.", "The remaining notes are on the crystal's structure and ground state.", "Without a U, the gap in r²SCAN+rVV10 of a compound with moments on an open d shell can be several times too narrow.", "r²SCAN+rVV10 can choose the wrong magnetic order, or give one to a crystal that really has none."], "caution": "Some of these results are doubtful; see the notes after them.", "values": {"refractive_index_at_long_wavelengths": 2.45, "electronic_permittivity": 6.02, "refractive_index_at_589_nm": 2.69, "refractive_index_at_589_nm_by_polarisation": {"across c": 2.72, "along c": 2.63}, "birefringence_at_long_wavelengths": 0.295, "birefringence_at_589_nm": 0.11, "abbe_number": null, "onset_of_direct_absorption_at_1_per_μm_eV": 1.31, "onset_above_band_gap_eV": 0.15, "onset_of_direct_absorption_at_10_per_μm_eV": 1.65, "direct_absorption_at_589_nm_per_μm": 4.4, "efficiency_of_an_ideal_solar_cell_0.5_μm_thick_by_direct_absorption_percent": 23.3}, "structure": {"cell": {"a": 7.579, "c": 6.681}, "sites": [["Zr", "3d", 0.1488, 0.8512, 0], ["Te", "1a", 0, 0, 0.304], ["Br", "1b", "1/3", "2/3", 0.7669], ["Br", "3d", 0.4987, 0.5013, 0.2181], ["Br", "3d", 0.8313, 0.1687, 0.7501]], "relaxed_in": "r²SCAN+rVV10", "starting_structure": "a calculated one from the Alexandria database"}, "ground_state": {"method": "r²SCAN+rVV10", "program": "dft", "energy_above_hull_meV_per_atom": 3, "magnetic_order": "antiferromagnetic", "kind_of_order_is_decided_in_this_method": false}, "notes_on_the_results": {"notes": ["Every transition is moved up by 0.48 eV, which makes the least direct gap 1.31 eV, as in HSE06. The band gap in HSE06 is 1.16 eV, and without phonons nothing is absorbed between the two.", "The transition across r²SCAN+rVV10's least direct gap is weak: its Kane energy 2|p|²/m is 0.03 eV, as a mean over polarisations (0.05 across c and 0.00 along c). That is summed over the 2 transitions within about 0.03 eV of the lowest. The first transition at that point whose mean Kane energy is 1 eV or more lies 2.15 eV higher.", "Some polarisation reaches 1 per μm at 1.31 eV, and at 1.69 eV all of them do, a spread of 0.38 eV. By axis, it is first reached at 1.31 eV across c and 1.69 eV along c. In between, the strongest absorption falls back to 0.00 per μm, at 1.50 eV.", "Up to 8 eV, the mean ε₂, smoothed by 0.1 eV, has 5 peaks, of which the lowest in energy and the most prominent are 2.0 at 1.7 eV, 5.5 at 2.6 eV, 4.5 at 3.3 eV and 5.6 at 5.3 eV.", "Light of 589 nm lies above the direct gap, so the index there is the real part of a complex one, which we haven't tested and which can change fast with the wavelength. The mean index rises by 0.6784 from 656 to 486 nm, for an Abbe number of 2.5, which doesn't count, since the crystal absorbs at or near those wavelengths.", "Sunlight (AM1.5G) offers 41.7 mA/cm² above the band gap of 1.16 eV, of which a film 500 nm thick on a mirror, with no reflection at its front, absorbs 29.3 by direct transitions. With only the radiative loss of a perfect absorber with that gap, a film's efficiency would be 23.3%.", "The order of its spins splits polarisations that the given structure makes alike, so the spread of the onsets is unsure, and the birefringence may owe something to that order.", "The remaining notes are on the crystal's structure and ground state.", "The magnetic order is undecided, since the lowest states are too close to rank with confidence.", "The gap depends on the order: in r²SCAN+rVV10 and on the same k-points, another state, with a net moment of 3.0 μB per formula unit, has a gap that is 0.06 eV narrower.", "In its magnetic order, a distortion shifts atoms by up to 0.01 Å, which is averaged out in the structure that is given."]}, "run_times": {"this_property": ["HSE06 single point with band energies (22 atoms, 12 k-points, bands at 7 k-points, spin-polarised): 1.7 min on 32 vCPUs (Intel Xeon).", "r²SCAN+rVV10 single point with independent-particle optics (22 atoms, 72 k-points, 247 bands, k·p interpolation between the k-points, spin-polarised): 4.2 min on 16 vCPUs (Intel Xeon).", "r²SCAN+rVV10 single point with independent-particle optics (22 atoms, 72 k-points, 1 k-point for the optics, 65 empty bands, spin-polarised): 2.0 min on 16 vCPUs (Intel Xeon).", "Together these used 2.6 vCPU-hours."]}}